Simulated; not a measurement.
{"formula": "La4Al6O15", "space_group": "C2/c", "property": "Bader charges", "method": {"name": "r²SCAN, with Bader's analysis of the density", "program": "our DFT code", "known_error": "In our tests on over 100 crystals, our DFT code's and VASP's mean charges of an element differed by 0.01 e in the median, and by about 0.3 e at most, in perchlorates, where our DFT code's match a calculation with all the electrons."}, "notes": ["Sites are numbered by element in the order of the structure's list, and are given only where an element's atoms differ by 0.05 e or more.", "A Bader charge is not an oxidation state: in a salt it's usually smaller, and in an alloy it also counts how the atoms share the space.", "Our own script averages the atoms' charges, and gives any maximum of the density on a bond between two like atoms of a non-metal or metalloid to those atoms.", "The remaining notes are on the crystal's structure and ground state.", "The gap in r²SCAN is typically 20 to 30% too narrow, by our tests."], "structure": {"cell": {"a": 12.885, "b": 4.998, "c": 21.027, "beta": 93.51}, "sites": [["La", "8f", 0.1362, 0.2056, 0.3004], ["La", "8f", 0.1449, 0.2232, 0.1024], ["Al", "8f", 0.0789, 0.2603, 0.6948], ["Al", "8f", 0.0842, 0.2903, 0.9143], ["Al", "8f", 0.1626, 0.1845, 0.4748], ["O", "4e", 0, 0.8869, 0.25], ["O", "8f", 0.0313, 0.1568, 0.6192], ["O", "8f", 0.0726, 0.3928, 0.1977], ["O", "8f", 0.0792, 0.3591, 0.4206], ["O", "8f", 0.1182, 0.1404, 0.9879], ["O", "8f", 0.1792, 0.2029, 0.8614], ["O", "8f", 0.1989, 0.1041, 0.7071], ["O", "8f", 0.2065, 0.3128, 0.551]], "relaxed_in": "r²SCAN", "starting_structure": "a calculated one from the Materials Project"}, "values": {"mean_charges_e": {"La": 2.23, "Al": 2.55, "O": -1.61}, "charges_of_unlike_sites_e": {"O1": -1.65, "O2": -1.65, "O3": -1.54, "O4": -1.69, "O5": -1.67, "O6": -1.53, "O7": -1.53, "O8": -1.67}, "mean_basin_volumes_Å3": {"La": 19.1, "Al": 3.5, "O": 16.0}}, "ground_state": {"method": "r²SCAN", "program": "our DFT code", "energy_above_hull_meV_per_atom": 113, "magnetic_order": "none"}, "notes_on_the_results": {"notes": ["The remaining notes are on the crystal's structure and ground state.", "The crystal's relaxation began in space group C2 with 50 atoms in the primitive cell, and ended within 0.03 Å of the higher symmetry of space group C2/c."]}, "run_times": {"this_property": ["Our DFT code, r²SCAN single point with Bader charges (50 atoms, 80 k-points): 41 s on 16 vCPUs (AMD EPYC)."]}}